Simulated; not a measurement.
{"material": "amorphous SiO₂/largely crystalline HfO₂ with an oxide layer of 75% Sr and 25% Ti", "family": "dipole layers between amorphous silica and largely crystalline hafnia", "design": {"dopant": "Ti", "codopant": "Sr", "share": 75}, "added_cations_1e14_per_cm2": {"Sr": 5.44, "Ti": 1.81}, "method": "Learned potentials made this structure. NEP89 quenched the two films, and PET-MAD relaxed them, and then, with every mass set to 25 u, melted the middle of the stack at 5000 K, held it at 3200 K for 4.5 ps, cooled it to 1400 K in 9 ps and then to 100 K, and relaxed it. r²SCAN at 500 eV (PAW, Γ point, dipole correction) then relaxed it for up to 12 steps, towards 0.12 eV/Å. Atoms tagged 0 stayed where the potentials put them, and those tagged 2 moved as one body. The undoped stacks' and crystalline oxides' values were calculated beforehand in the DFT code, with the same PAW files. A threshold shift is the vacuum step of a blank, which is the same stack with a layer of HfO₂, less this stack's.", "check_against_measurements": "This method missed its check: for six elements, differences between mean shifts were 0.32 V off, where 0.25 was allowed and predicting no change gives 0.44. That supports a large change's direction, and not its size. The other quantities are unchecked. Measured with Sr alone, in other stacks: the most negative of five caps of unknown dose (Kirsch et al., Applied Physics Letters, 2008), whose shifts were 0.25 to 0.6 V in size (Sivasubramani et al., VLSI Symposium 2007). Measured with Ti alone, in other stacks: about +0.25 V for 1 nm of its oxide (Maeng et al., Applied Physics Letters 96, 082905, 2010).", "limits": "There is no silicon channel, gate metal or fixed charge, and the layer was put at the interface by hand. The potentials have no explicit long-range electrostatics. PET-MAD's energies favour large dipoles more than r²SCAN's do, so it probably exaggerates differences between layers. The slab's free faces can set its gap. The melt's height is fixed by an assumed volume for each oxide, which the added thickness mostly repeats.", "note": "This is one small glass. Its step scatters from glass to glass by 0.6 to 1.2 V, depending on the layer, so only the mean of many is a prediction. A state's shares are as the DFT code divides it among the atoms, and another division would give other shares.", "zero_of_the_shifts": "The blank only adds HfO₂ to HfO₂, which should shift nothing, yet its vacuum step lies 0.26 ± 0.05 V from that of the stack with no layer, for an unknown cause. So the zero of these shifts is unsure by about that much, and those from the blank were mostly more negative than the measured ones.", "threshold_shift_of_all_cells_V": {"mean": -0.927, "standard_error": 0.08, "cells": 128, "mean_from_the_stack_with_no_layer": -0.662}, "r2SCAN": {"vacuum_step_hafnia_less_silica_eV": -0.518, "slab_gap_eV": 3.89, "highest_filled_state_shares": {"Si": 0.0, "O": 0.94, "Hf": 0.02, "Sr": 0.02, "Ti": 0.02}, "lowest_empty_state_shares": {"Si": 0.05, "O": 0.35, "Hf": 0.05, "Sr": 0.07, "Ti": 0.47}, "threshold_shift_V": -0.729, "largest_force_left_eV_per_angstrom": 0.15, "dopants": {"Sr": {"effective_coordination_number": 5.3, "oxygen_bond_angstrom": 2.52, "share_of_its_oxygens_on_Si": 0.6, "share_of_its_oxygens_on_Hf": 0.44}, "Ti": {"effective_coordination_number": 4.07, "oxygen_bond_angstrom": 1.87, "share_of_its_oxygens_on_Si": 0.11, "share_of_its_oxygens_on_Hf": 0.56}}, "Si_O_Si_bridges": 43, "oxygens_on_one_Si": 11, "O_O_bonds": 0}, "structure_from_the_learned_potentials": {"cell_angstrom": [10.5, 10.5, 29.0], "elements": "Si O O O O O O Si O Si O O Si O Si Si O O O O O O O Si O Si Si Si O Si O O Si O Si O O O Si Si O O O O O O Si Si O O O O O O Si Si O O O O O Si Si O O O O Si O Si O Si Hf O O Hf O O Hf Hf Hf O O Hf O O Hf O O O O O O Hf Hf O O Hf O O O O O O O O Hf O O Hf O O Hf Hf O O Hf O O O O O O Hf O Hf O O O Hf O O O Hf Hf Hf Hf O O O O O Hf Hf O Sr Sr O O Ti O Sr O Sr O Sr O Ti O O O Sr", "tags": "111010101010111010011001010101100011111010010110000111001101001101000001211112221112221121212212111211121112221221221211222121111212212121212222111111111111111111", "positions_angstrom": [[7.717, 2.255, 10.829], [2.894, 9.843, 11.167], [1.008, 4.391, 11.369], [4.388, 4.452, 6.119], [2.073, 7.051, 11.349], [7.135, 4.186, 6.052], [1.536, 1.768, 11.733], [8.097, 5.47, 6.427], [8.222, 0.527, 11.037], [2.338, 1.19, 5.863], [6.504, 1.635, 9.793], [5.652, 2.505, 7.496], [5.748, 7.665, 9.665], [6.839, 6.463, 10.015], [9.626, 10.16, 16.077], [0.326, 8.301, 8.488], [8.284, 8.57, 11.884], [5.387, 7.601, 8.097], [7.51, 8.94, 7.03], [6.23, 10.221, 12.497], [1.729, 5.634, 13.532], [2.685, 3.723, 7.831], [7.8, 0.941, 7.62], [0.509, 2.897, 10.904], [9.202, 10.196, 5.474], [5.676, 1.256, 12.842], [0.176, 9.542, 5.806], [1.154, 5.889, 12.061], [9.549, 5.746, 5.726], [2.95, 0.978, 11.167], [2.42, 7.131, 16.195], [5.148, 8.707, 5.835], [6.307, 1.23, 8.268], [0.181, 9.492, 7.42], [2.743, 8.301, 10.5], [6.781, 2.322, 12.228], [9.812, 8.17, 9.756], [4.27, 7.728, 10.359], [7.316, 5.084, 9.198], [5.132, 10.328, 6.091], [9.26, 5.815, 18.36], [1.743, 5.409, 5.891], [5.978, 4.854, 8.333], [10.123, 6.588, 12.027], [0.517, 6.892, 7.698], [3.229, 1.663, 9.712], [6.385, 6.292, 16.413], [0.481, 6.482, 6.124], [0.49, 7.967, 5.338], [2.345, 2.781, 5.406], [3.814, 0.568, 5.546], [6.466, 9.073, 10.083], [1.826, 8.527, 9.19], [9.468, 2.55, 11.237], [2.765, 4.144, 6.261], [6.256, 7.944, 6.766], [7.669, 3.86, 10.199], [3.888, 5.822, 18.389], [8.501, 5.274, 8.003], [4.138, 1.472, 12.179], [6.557, 0.323, 5.428], [7.849, 10.387, 6.359], [7.277, 9.73, 11.311], [0.343, 9.107, 12.13], [1.267, 0.123, 5.234], [0.876, 2.68, 9.357], [5.297, 0.058, 7.717], [2.272, 2.344, 8.576], [1.971, 1.234, 7.447], [5.749, 4.013, 6.942], [7.004, 6.656, 6.147], [9.809, 8.136, 11.417], [10.039, 2.245, 23.331], [4.65, 0.532, 19.95], [7.12, 4.061, 20.082], [0.464, 5.774, 19.654], [9.702, 2.277, 18.05], [3.641, 3.994, 23.758], [2.198, 7.493, 22.236], [4.789, 5.742, 23.324], [3.127, 3.921, 18.227], [9.992, 0.413, 19.768], [4.68, 7.715, 19.626], [10.037, 5.744, 23.34], [6.039, 5.743, 21.739], [6.081, 0.492, 23.705], [0.585, 2.269, 19.639], [1.918, 3.99, 20.08], [8.889, 7.496, 23.766], [7.182, 7.427, 19.931], [8.892, 0.501, 23.766], [1.994, 0.486, 20.126], [8.89, 3.993, 23.761], [4.788, 9.24, 23.33], [0.781, 9.219, 19.604], [0.788, 9.238, 21.754], [4.596, 3.957, 19.809], [8.446, 3.979, 18.454], [10.47, 6.31, 15.572], [0.832, 3.996, 23.704], [6.54, 5.402, 17.845], [2.127, 9.34, 18.083], [7.248, 9.403, 18.193], [3.316, 9.241, 21.942], [7.128, 2.255, 18.214], [5.166, 7.371, 16.511], [3.548, 7.73, 17.758], [8.568, 2.246, 21.942], [0.832, 0.495, 23.704], [7.454, 7.495, 22.233], [7.698, 7.28, 16.426], [3.64, 7.493, 23.757], [10.039, 9.244, 23.341], [5.54, 5.78, 19.644], [8.567, 9.247, 21.955], [3.313, 5.743, 21.941], [8.433, 0.63, 18.494], [0.795, 2.244, 21.749], [1.344, 5.192, 17.916], [7.197, 0.548, 20.14], [0.787, 5.748, 21.752], [3.319, 2.242, 21.948], [6.082, 4.0, 23.705], [5.751, 2.31, 19.682], [3.641, 0.491, 23.761], [5.814, 9.341, 19.623], [4.618, 9.639, 17.758], [9.405, 9.23, 14.81], [8.29, 0.601, 16.358], [7.455, 0.496, 22.238], [1.879, 7.428, 20.033], [8.566, 5.746, 21.951], [6.08, 7.489, 23.7], [8.464, 7.667, 18.322], [7.452, 3.996, 22.232], [3.255, 0.567, 18.486], [4.787, 2.243, 23.337], [9.941, 7.73, 19.696], [6.041, 2.249, 21.754], [1.935, 2.141, 18.141], [0.831, 7.495, 23.714], [6.042, 9.239, 21.747], [2.203, 3.992, 22.232], [2.204, 0.492, 22.234], [0.76, 3.693, 15.516], [6.067, 3.05, 16.069], [6.351, 9.507, 15.826], [9.904, 3.957, 19.917], [0.287, 0.75, 15.72], [1.431, 5.498, 16.093], [8.518, 3.815, 16.416], [1.032, 8.11, 14.387], [4.469, 2.212, 17.956], [9.753, 0.578, 13.027], [6.391, 5.308, 15.158], [8.737, 5.157, 14.367], [5.46, 1.399, 14.416], [9.875, 2.568, 15.84], [3.256, 4.195, 16.209], [9.216, 2.598, 14.216], [9.769, 9.382, 17.569], [2.67, 3.327, 14.09]]}, "structure_after_r2SCAN": {"cell_angstrom": [10.5, 10.5, 29.0], "elements": "Si O O O O O O Si O Si O O Si O Si Si O O O O O O O Si O Si Si Si O Si O O Si O Si O O O Si Si O O O O O O Si Si O O O O O O Si Si O O O O O Si Si O O O O Si O Si O Si Hf O O Hf O O Hf Hf Hf O O Hf O O Hf O O O O O O Hf Hf O O Hf O O O O O O O O Hf O O Hf O O Hf Hf O O Hf O O O O O O Hf O Hf O O O Hf O O O Hf Hf Hf Hf O O O O O Hf Hf O Sr Sr O O Ti O Sr O Sr O Sr O Ti O O O Sr", "tags": "111010101010111010011001010101100011111010010110000111001101001101000001211112221112221121212212111211121112221221221211222121111212212121212222111111111111111111", "positions_angstrom": [[7.73, 2.293, 10.779], [2.899, 9.914, 11.168], [0.956, 4.518, 11.2], [4.388, 4.452, 6.119], [2.11, 7.162, 11.436], [7.135, 4.186, 6.052], [1.558, 1.877, 11.69], [8.097, 5.47, 6.427], [8.218, 0.557, 10.995], [2.338, 1.19, 5.863], [6.491, 1.662, 9.782], [5.652, 2.505, 7.496], [5.746, 7.703, 9.667], [6.825, 6.491, 10.008], [10.028, 10.628, 15.835], [0.326, 8.301, 8.488], [8.278, 8.596, 11.883], [5.387, 7.601, 8.097], [7.51, 8.94, 7.03], [6.254, 10.294, 12.508], [1.74, 5.567, 13.462], [2.685, 3.723, 7.831], [7.8, 0.941, 7.62], [0.504, 2.992, 10.839], [9.202, 10.196, 5.474], [5.699, 1.347, 12.804], [0.176, 9.542, 5.806], [1.165, 5.936, 12.027], [9.549, 5.746, 5.726], [2.964, 1.053, 11.155], [2.673, 7.578, 15.846], [5.148, 8.707, 5.835], [6.307, 1.23, 8.268], [0.181, 9.492, 7.42], [2.745, 8.369, 10.509], [6.829, 2.374, 12.197], [9.747, 8.166, 9.689], [4.264, 7.792, 10.341], [7.309, 5.116, 9.193], [5.132, 10.328, 6.091], [9.429, 6.305, 17.93], [1.743, 5.409, 5.891], [5.978, 4.854, 8.333], [10.166, 6.711, 11.988], [0.517, 6.892, 7.698], [3.261, 1.7, 9.693], [6.522, 6.818, 16.091], [0.481, 6.482, 6.124], [0.49, 7.967, 5.338], [2.345, 2.781, 5.406], [3.814, 0.568, 5.546], [6.466, 9.109, 10.09], [1.81, 8.537, 9.205], [9.466, 2.582, 11.074], [2.765, 4.144, 6.261], [6.256, 7.944, 6.766], [7.645, 3.895, 10.18], [4.094, 6.303, 18.026], [8.501, 5.274, 8.003], [4.163, 1.504, 12.161], [6.557, 0.323, 5.428], [7.849, 10.387, 6.359], [7.283, 9.77, 11.315], [0.327, 9.292, 11.889], [1.267, 0.123, 5.234], [0.872, 2.681, 9.311], [5.297, 0.058, 7.717], [2.272, 2.344, 8.576], [1.971, 1.234, 7.447], [5.749, 4.013, 6.942], [7.004, 6.656, 6.147], [9.797, 8.228, 11.342], [10.179, 2.764, 22.979], [4.786, 1.034, 19.63], [7.266, 4.564, 19.715], [0.596, 6.284, 19.294], [9.794, 2.803, 17.75], [3.781, 4.513, 23.405], [2.339, 8.012, 21.884], [4.93, 6.261, 22.971], [3.249, 4.436, 17.956], [10.113, 0.944, 19.458], [4.838, 8.211, 19.311], [10.177, 6.264, 22.987], [6.179, 6.262, 21.386], [6.221, 1.011, 23.353], [0.7, 2.793, 19.306], [2.04, 4.503, 19.741], [9.03, 8.015, 23.414], [7.339, 7.924, 19.564], [9.033, 1.02, 23.413], [2.12, 0.981, 19.779], [9.03, 4.512, 23.409], [4.928, 9.759, 22.977], [0.912, 9.726, 19.246], [0.929, 9.757, 21.402], [4.738, 4.458, 19.5], [8.543, 4.5, 18.088], [10.724, 6.841, 15.226], [0.972, 4.515, 23.352], [6.714, 5.904, 17.504], [2.272, 9.848, 17.732], [7.437, 9.909, 17.834], [3.457, 9.76, 21.59], [7.234, 2.726, 17.832], [5.346, 7.917, 16.262], [3.672, 8.22, 17.465], [8.708, 2.765, 21.59], [0.973, 1.014, 23.352], [7.594, 8.014, 21.88], [7.879, 7.754, 16.06], [3.781, 8.012, 23.404], [10.18, 9.763, 22.989], [5.694, 6.28, 19.305], [8.708, 9.766, 21.602], [3.453, 6.262, 21.588], [8.585, 1.142, 18.166], [0.936, 2.763, 21.396], [1.578, 5.805, 17.618], [7.332, 1.059, 19.784], [0.927, 6.266, 21.4], [3.46, 2.761, 21.595], [6.222, 4.518, 23.352], [5.888, 2.803, 19.331], [3.782, 1.01, 23.408], [5.959, 9.848, 19.265], [4.772, 10.145, 17.461], [9.849, 9.616, 14.629], [8.669, 1.094, 15.975], [7.595, 1.015, 21.885], [2.041, 7.958, 19.653], [8.706, 6.265, 21.599], [6.221, 8.008, 23.348], [8.629, 8.15, 17.985], [7.592, 4.515, 21.88], [3.391, 1.07, 18.172], [4.928, 2.762, 22.984], [10.078, 8.209, 19.372], [6.182, 2.768, 21.401], [2.058, 2.642, 17.829], [0.971, 8.014, 23.362], [6.182, 9.758, 21.395], [2.343, 4.512, 21.879], [2.344, 1.011, 21.881], [0.692, 4.189, 15.683], [5.954, 3.632, 15.707], [6.508, 9.999, 15.562], [10.019, 4.492, 19.553], [0.659, 1.24, 15.431], [1.642, 5.946, 15.744], [8.458, 4.196, 16.002], [1.389, 8.512, 14.026], [4.584, 2.721, 17.644], [9.831, 0.812, 12.868], [6.469, 5.856, 14.828], [8.861, 5.804, 14.199], [5.532, 1.548, 14.375], [9.852, 3.018, 15.572], [3.33, 4.562, 15.893], [9.747, 3.068, 13.807], [10.019, 9.897, 17.341], [2.243, 3.14, 14.29]]}, "run_times": ["melt and quench of 2 cells with the learned potential PET-MAD, 64 runs (162 atoms): 2,042 to 5,028 s each on 4 vCPUs (AMD EPYC, Intel Xeon).", "r²SCAN relaxation, 128 runs (162 atoms): 118 to 1,230 s each on 16 vCPUs (AMD EPYC, Intel Xeon).", "HSE06 single point, 4 runs (162 atoms): 370 to 527 s each on 16 vCPUs (AMD EPYC)."]}